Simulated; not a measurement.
{"formula": "C10H9N3OS", "space_group": "P-1", "property": "orbital make-up of the electronic states", "method": {"name": "r²SCAN+rVV10, with Löwdin's projections of the states", "program": "our DFT code", "known_error": "In our tests on 61 crystals, our DFT code and VASP agreed within 0.05 eV on a centre and 1 point on a share nine times in ten, but another choice of orbitals often changes a share by 10 to 60% of itself, and typically moves a centre by 0.1 eV, or by 0.3 for an early metal's d and 0.7 for a metal's p."}, "notes": ["Our DFT code projects the states on free atoms' orbitals, made orthogonal by Löwdin's method, and our own script averages over energy, so counts and shares are approximate.", "A shell's centre is the mean energy of the middle 80% of its filled states, over all its element's atoms, and its marks are the means around their 10% and 90% points. Its count includes its share of the bonds, so a formally empty shell has one too.", "Energies are from the valence-band top, and states are counted down to −12 eV. A shell may have gaps between its marks, so its centre is a mean and needn't be a level. Weight in a distant band can pull a mark far out, and the centre too.", "The shares of the highest filled and the lowest empty state are means over any states that are degenerate with them. Those within 0.3 eV can differ, since a flatter band nearby can outweigh that state.", "The rest of the states lies in shells that aren't named, such as most elements' outer s, or in no orbital, as between the atoms.", "The remaining notes are on the crystal's structure and ground state.", "In a crystal of molecules, the gap in r²SCAN+rVV10 was typically 35 to 45% narrower than by G₀W₀ in our tests."], "caution": "Some of these results are doubtful; see the notes after them.", "values": {"filled_shells": {"C 2p": {"electrons_per_atom": 2.7, "centre_eV": -5.05, "lower_mark_eV": -9.8, "upper_mark_eV": -1.0}, "H 1s": {"electrons_per_atom": 0.6, "centre_eV": -6.53, "lower_mark_eV": -10.2, "upper_mark_eV": -3.2}, "O 2p": {"electrons_per_atom": 4.7, "centre_eV": -3.54, "lower_mark_eV": -7.2, "upper_mark_eV": -0.7}, "N 2p": {"electrons_per_atom": 3.6, "centre_eV": -6.2, "lower_mark_eV": -10.5, "upper_mark_eV": -0.7}, "S 3p": {"electrons_per_atom": 4.4, "centre_eV": -1.18, "lower_mark_eV": -4.7, "upper_mark_eV": -0.1}}, "shares_within_0.3_eV_of_the_valence_band_top_percent": {"S 3p": 66, "C 2p": 15, "N 2p": 10, "O 2p": 5, "H 1s": 1, "the rest": 3}, "shares_within_0.3_eV_of_the_conduction_band_bottom_percent": {"C 2p": 69, "N 2p": 15, "O 2p": 6, "S 3p": 5, "H 1s": 1, "the rest": 4}, "shares_of_the_highest_filled_state_percent": {"S 3p": 65, "N 2p": 14, "C 2p": 10, "O 2p": 7, "H 1s": 1, "the rest": 3}, "shares_of_the_lowest_empty_state_percent": {"C 2p": 69, "N 2p": 14, "O 2p": 6, "S 3p": 5, "H 1s": 1, "the rest": 4}}, "structure": {"cell": {"a": 5.986, "b": 7.452, "c": 11.151, "alpha": 93.74, "beta": 101.26, "gamma": 94.67}, "sites": [["C", "2i", 0.0098, 0.12, 0.1764], ["C", "2i", 0.0282, 0.6649, 0.1862], ["C", "2i", 0.0301, 0.2234, 0.3884], ["C", "2i", 0.0827, 0.8804, 0.7189], ["C", "2i", 0.0709, 0.7762, 0.5033], ["C", "2i", 0.2143, 0.2238, 0.177], ["C", "2i", 0.233, 0.3299, 0.3877], ["C", "2i", 0.2943, 0.8266, 0.4972], ["C", "2i", 0.3182, 0.7943, 0.3745], ["C", "2i", 0.3248, 0.3295, 0.2827], ["H", "2i", 0.0785, 0.9614, 0.9059], ["H", "2i", 0.1662, 0.6225, 0.0361], ["H", "2i", 0.219, 0.2701, 0.6416], ["H", "2i", 0.2413, 0.9623, 0.7195], ["H", "2i", 0.2857, 0.2258, 0.0948], ["H", "2i", 0.3172, 0.4144, 0.4697], ["H", "2i", 0.3536, 0.7298, 0.1678], ["H", "2i", 0.4312, 0.8749, 0.5726], ["H", "2i", 0.4827, 0.412, 0.2823], ["O", "2i", 0.4885, 0.8084, 0.3257], ["N", "2i", 0.0496, 0.2884, 0.61], ["N", "2i", 0.0956, 0.7294, 0.3087], ["N", "2i", 0.1912, 0.6873, 0.1217], ["S", "2i", 0.239, 0.4274, 0.8706]], "relaxed_in": "r²SCAN+rVV10", "starting_structure": "a measured one from the Crystallography Open Database"}, "ground_state": {"method": "r²SCAN+rVV10", "program": "our DFT code", "energy_above_hull_meV_per_atom": 216, "magnetic_order": "none"}, "notes_on_the_results": {"notes": ["What a shell has below the lowest energy that is counted, as in the 2s bands of N, O and F, is left out, so its count can be short. That limit may run through a band here, so the marks and centres of H 1s and N 2p may depend on it.", "The remaining notes are on the crystal's structure and ground state.", "Its volume ends 6% smaller than in the measured structure from which it began. The calculation leaves out thermal and zero-point expansion."]}, "run_times": {"this_property": ["Our DFT code, r²SCAN+rVV10 single point with density of states (48 atoms, 60 k-points, 400-point k-mesh for the density of states): 52 s on 16 vCPUs (AMD EPYC)."]}}